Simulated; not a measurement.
{"formula": "CaMg2BiAs", "space_group": "P3m1", "property": "refractive index and optical absorption", "method": {"name": "r²SCAN with spin–orbit coupling, by independent particles, with the shift that would give HSE06's gap without the coupling, and without excitons, local fields or phonons", "program": "dft", "known_error": "In our tests it missed 15 measured gaps of compounds of Tl, Pb or Bi by 0.4 eV on average, mostly too low, and eight refractive indices were 4% too high."}, "notes": ["Each transition is smeared by 0.1 eV, which limits how well an onset is placed.", "The remaining notes are on the crystal's structure and ground state.", "The ground state's two gaps alone don't show whether spin–orbit coupling has inverted the bands.", "Without spin–orbit coupling, the gap in r²SCAN+rVV10 of a compound of Pb, Bi or Po can be far wider than the real one, as it is in PbTe and Bi₂Te₃.", "With spin–orbit coupling a gap in r²SCAN+rVV10 is usually too narrow, unless the bands are inverted, so it needn't be nearer the real one than the gap without."], "caution": "Some of these results are doubtful; see the notes after them.", "values": {"refractive_index_at_long_wavelengths": 3.12, "electronic_permittivity": 9.75, "refractive_index_at_589_nm": 3.99, "refractive_index_at_589_nm_by_polarisation": {"across c": 3.97, "along c": 4.01}, "birefringence_at_long_wavelengths": 0.111, "birefringence_at_589_nm": 0.037, "abbe_number": null, "onset_of_direct_absorption_at_1_per_μm_eV": 1.28, "onset_above_band_gap_eV": 0.62, "onset_of_direct_absorption_at_10_per_μm_eV": 2.12, "direct_absorption_at_589_nm_per_μm": 8.9, "efficiency_of_an_ideal_solar_cell_0.5_μm_thick_by_direct_absorption_percent": 14.0}, "structure": {"cell": {"a": 4.535, "c": 7.38}, "sites": [["Ca", "1a", 0, 0, 0], ["Mg", "1b", "1/3", "2/3", 0.3395], ["Mg", "1c", "2/3", "1/3", 0.5992], ["Bi", "1b", "1/3", "2/3", 0.7441], ["As", "1c", "2/3", "1/3", 0.2346]], "relaxed_in": "r²SCAN+rVV10", "starting_structure": "a calculated one from the Open Quantum Materials Database"}, "ground_state": {"method": "r²SCAN+rVV10", "program": "dft", "energy_above_hull_meV_per_atom": 38, "magnetic_order": "none"}, "notes_on_the_results": {"notes": ["Every transition is moved up by 0.01 eV, which without the coupling would make the least direct gap 1.20 eV, as in HSE06. The coupling narrows r²SCAN's least direct gap by 0.52 eV, to 0.66 eV, which the shift makes 0.68 eV. It narrows r²SCAN's band gap by 0.53 eV, and the same change turns the 1.20 eV in HSE06 into 0.67 eV.", "Direct absorption that is under 1 per μm, but can still matter in a thick piece, begins at the least direct gap of 0.68 eV.", "Some polarisation reaches 1 per μm at 1.06 eV, and at 1.61 eV all of them do, a spread of 0.55 eV. By axis, it is first reached at 1.61 eV across c and 1.06 eV along c.", "Up to 8 eV, the mean ε₂, smoothed, has a peak of 19 at 3.6 eV.", "Light of 589 nm lies above the direct gap, so the index there is the real part of a complex one, which we haven't tested and which can change fast with the wavelength. The mean index rises by 0.1972 from 656 to 486 nm, for an Abbe number of 15.1, which doesn't count, since the crystal absorbs at or near those wavelengths.", "Sunlight (AM1.5G) offers 61.1 mA/cm² above the band gap of 0.67 eV, of which a film 500 nm thick on a mirror, with no reflection at its front, absorbs 39.9. With only the radiative loss of a perfect absorber with that gap, a film's efficiency would be 14.0%.", "Without the coupling, by the same functional and shift, absorption would reach 1 per μm at 1.54 eV, which is 0.34 eV above its band gap of 1.20 eV; the spread between polarisations would be 0.40 eV; at 589 nm the absorption would be 2.5 per μm and the index 3.73; a film's efficiency would be 23.6%."]}, "run_times": {"this_property": ["r²SCAN single point, 2 runs (5 atoms): 6 s (75 k-points) and 10 s (320 k-points) on 4 vCPUs (AMD EPYC).", "r²SCAN single point with band energies, 2 runs (5 atoms, 75 k-points): 8 s (bands at 25 k-points) and 12 s (bands at 68 k-points) on 4 vCPUs (AMD EPYC).", "HSE06 single point (5 atoms, 144 k-points): 16 s on 16 vCPUs (AMD EPYC).", "r²SCAN+SOC single point with band energies (5 atoms, 75 k-points, with a search for the band edges over many further k-points): 6 s on 16 vCPUs (AMD EPYC).", "r²SCAN+SOC single point with independent-particle optics (5 atoms, 288 k-points, 18,432-point k-mesh for the optics, 60 empty bands): 16 min on 32 vCPUs (Intel Xeon).", "r²SCAN single point with independent-particle optics (5 atoms, 288 k-points, 18,432-point k-mesh for the optics, 30 empty bands): 2.5 min on 16 vCPUs (AMD EPYC).", "r²SCAN single point with independent-particle optics (5 atoms, 144 k-points, 30 empty bands): 3.2 min on 4 vCPUs (AMD EPYC).", "Together these used 9.8 vCPU-hours."]}}